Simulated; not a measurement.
{"material": "amorphous La₀.₆Y₀.₄O₁.₅ on 4H-SiC", "family": "amorphous insulators on GaN and silicon carbide", "design": {"channel": "4H-SiC", "host": "La", "guest": "Y", "share": 0.4, "nitrogen": 0}, "what": "one cell of amorphous La₀.₆Y₀.₄O₁.₅", "formula": "La23Y15O57", "method": "Quenched from the melt with the learned potential PET-MAD, which also gave the vibrations, and relaxed with its cell in r²SCAN (our DFT code). The gap with vibrations is from one snapshot, so its difference from the gap at rest is noisy. A gap is at Γ. It passes over one filled level for every 20 anions, and up to as many empty ones that are spread over fewer than ten atoms. The optical permittivity is from r²SCAN in VASP.", "check_against_measurements": {"summary": "Barriers for holes were compared with 18 photoemission values from three groups, mostly of simple oxides on GaN. A change of insulator within one group's values was 0.63 eV off, against 1.03 eV for predicting no change, but among the metal oxides alone it was hardly better than predicting no change. Barriers for electrons failed the same check (1.6 eV off, no better than no change), and oxynitrides, the interface's own dipole and the other properties are unchecked.", "properties": {"barrier for holes": {"bar": "missed, with an error in a change of 0.63 eV, where 0.5 was allowed and predicting no change gives 1.03", "least_change_taken_as_resolved": "0.65 eV"}}, "failed": {"barrier for electrons": "an error in a change of 1.63 eV, against a bar of 0.50 and 1.60 for predicting no change"}}, "known_limit": "Against 12 measured cases on GaN and SiC, ten of this method's conduction edges were within about 0.8 eV, as often high as low. MgO's was about 3 eV too low, and that of an oxide of Al and Ti 1.5 eV too high. So a change in the barrier for electrons between insulators was no better than predicting none.", "caveats": ["By our own rule, a cell is partly crystallised if its cations' strongest Bragg peak is over half a perfect crystal's. Glassy ones have 0.15 to 0.4 of it, and some lie between.", "The hybrid's gaps of these glasses can miss those of real films by about 2 eV either way. Silica's is 9.9 eV against a measured 8.9 (Afanas'ev and Stesmans, 2000), and MgO's barriers on GaN are 2.3 eV for holes and 0.1 for electrons, against a measured 1.2 and 2.8 (Supardan and colleagues, 2019)."], "quench_ps": 13.8, "partly_crystallised": false, "density_g_cm3": 5.631, "optical_permittivity_zz": 4.037, "gap_ev": {"r2scan": 3.67, "hse06": 4.622, "dielectric_dependent_pbe0": 5.336, "dielectric_dependent_pbe0_with_vibrations": 5.261}, "cations": {"La": {"anions_around": 6.217, "median_bond_angstrom": 2.452}, "Y": {"anions_around": 5.733, "median_bond_angstrom": 2.271}}, "largest_force_left_ev_angstrom": 0.019, "structure_from_learned_potential": {"lattice_angstrom": [[11.673, 0.0, 0.0], [0.0, 11.673, 0.0], [0.0, 0.0, 11.673]], "sites_fractional": [["La", 0.1207, 0.0147, 0.4145], ["O", 0.4394, 0.3548, 0.5808], ["La", 0.9686, 0.6979, 0.6481], ["La", 0.3508, 0.327, 0.3906], ["O", 0.7708, 0.0187, 0.7873], ["La", 0.9091, 0.1021, 0.6416], ["La", 0.8131, 0.5947, 0.0036], ["O", 0.567, 0.0193, 0.0175], ["O", 0.0011, 0.6583, 0.0262], ["Y", 0.8846, 0.9187, 0.9064], ["O", 0.4168, 0.6434, 0.542], ["O", 0.3952, 0.4594, 0.8775], ["O", 0.7956, 0.2402, 0.2943], ["La", 0.9814, 0.7999, 0.2092], ["O", 0.204, 0.8808, 0.9545], ["La", 0.6134, 0.9667, 0.6549], ["O", 0.2893, 0.1413, 0.4571], ["La", 0.0228, 0.3089, 0.3225], ["O", 0.3196, 0.1568, 0.0971], ["O", 0.9507, 0.9542, 0.0783], ["O", 0.753, 0.7867, 0.9509], ["Y", 0.6812, 0.7101, 0.7767], ["O", 0.6026, 0.5399, 0.7304], ["Y", 0.6035, 0.8618, 0.1258], ["La", 0.5246, 0.5495, 0.1888], ["Y", 0.3082, 0.7921, 0.6138], ["O", 0.7265, 0.4271, 0.529], ["Y", 0.5758, 0.4209, 0.8969], ["O", 0.3616, 0.6434, 0.2785], ["O", 0.5639, 0.8879, 0.474], ["O", 0.0137, 0.8225, 0.8015], ["Y", 0.5461, 0.4962, 0.5476], ["O", 0.2266, 0.3187, 0.7404], ["O", 0.9333, 0.431, 0.1859], ["La", 0.1415, 0.0524, 0.076], ["O", 0.2938, 0.6932, 0.7785], ["O", 0.1534, 0.9191, 0.2207], ["O", 0.117, 0.325, 0.0078], ["Y", 0.4343, 0.0212, 0.4061], ["Y", 0.4252, 0.6598, 0.9095], ["O", 0.8257, 0.1749, 0.0465], ["O", 0.3131, 0.9586, 0.6935], ["La", 0.2906, 0.2844, 0.937], ["O", 0.1945, 0.4135, 0.277], ["O", 0.5182, 0.8081, 0.7857], ["La", 0.7637, 0.8707, 0.4181], ["O", 0.5058, 0.1886, 0.3247], ["O", 0.7163, 0.5093, 0.1816], ["Y", 0.4669, 0.7506, 0.3917], ["O", 0.5987, 0.7178, 0.2596], ["O", 0.5235, 0.45, 0.3627], ["O", 0.0922, 0.5603, 0.7434], ["La", 0.2998, 0.5011, 0.6972], ["O", 0.3201, 0.8665, 0.4323], ["O", 0.1446, 0.7221, 0.5557], ["O", 0.7642, 0.7931, 0.6297], ["O", 0.461, 0.9488, 0.2298], ["La", 0.8218, 0.5254, 0.3584], ["O", 0.5075, 0.087, 0.7889], ["La", 0.1875, 0.5968, 0.4055], ["O", 0.7285, 0.9494, 0.2343], ["O", 0.4476, 0.7937, 0.0341], ["O", 0.1234, 0.6699, 0.2358], ["O", 0.8359, 0.5953, 0.7811], ["La", 0.4071, 0.9503, 0.8929], ["Y", 0.7717, 0.427, 0.7167], ["O", 0.0501, 0.1381, 0.2364], ["La", 0.6578, 0.2269, 0.4529], ["Y", 0.7574, 0.3331, 0.1321], ["O", 0.5752, 0.2909, 0.0499], ["La", 0.1199, 0.5072, 0.1136], ["O", 0.9406, 0.9492, 0.3504], ["La", 0.365, 0.1683, 0.6636], ["La", 0.9548, 0.2655, 0.9201], ["O", 0.7545, 0.0631, 0.5242], ["O", 0.2623, 0.6297, 0.0184], ["La", 0.2887, 0.7879, 0.1586], ["O", 0.5919, 0.5878, 0.9786], ["O", 0.6463, 0.3009, 0.772], ["O", 0.2594, 0.1066, 0.8651], ["O", 0.2294, 0.4371, 0.5167], ["O", 0.0195, 0.2134, 0.5013], ["O", 0.9113, 0.2968, 0.7262], ["Y", 0.4899, 0.131, 0.1481], ["O", 0.9999, 0.0784, 0.8546], ["O", 0.0633, 0.9885, 0.608], ["O", 0.5202, 0.111, 0.5503], ["La", 0.0655, 0.3741, 0.6166], ["Y", 0.8658, 0.0716, 0.2099], ["La", 0.6662, 0.1477, 0.8972], ["O", 0.8678, 0.7075, 0.3565], ["Y", 0.142, 0.9776, 0.7812], ["O", 0.7879, 0.402, 0.9443], ["O", 0.9927, 0.4885, 0.4593], ["Y", 0.1349, 0.7007, 0.8906]]}, "structure_after_r2scan": {"lattice_angstrom": [[11.973, -0.19, 0.017], [-0.19, 11.605, -0.067], [0.017, -0.067, 11.551]], "sites_fractional": [["La", 0.1125, 0.0314, 0.4148], ["O", 0.4318, 0.3506, 0.5797], ["La", 0.9738, 0.6905, 0.6465], ["La", 0.3477, 0.3254, 0.3894], ["O", 0.7772, 0.0193, 0.7903], ["La", 0.9069, 0.0965, 0.6378], ["La", 0.8181, 0.5981, 0.0008], ["O", 0.5608, 0.0238, 0.0171], ["O", 0.0034, 0.6607, 0.0274], ["Y", 0.8908, 0.9196, 0.9054], ["O", 0.415, 0.6305, 0.5546], ["O", 0.3991, 0.4566, 0.8746], ["O", 0.7977, 0.2455, 0.2937], ["La", 0.989, 0.8009, 0.2124], ["O", 0.2042, 0.8861, 0.9557], ["La", 0.6148, 0.9635, 0.6522], ["O", 0.2928, 0.1351, 0.457], ["La", 0.0177, 0.3161, 0.3211], ["O", 0.3166, 0.1697, 0.102], ["O", 0.95, 0.9534, 0.0816], ["O", 0.7633, 0.7831, 0.943], ["Y", 0.6851, 0.7101, 0.7743], ["O", 0.611, 0.5356, 0.7329], ["Y", 0.5943, 0.8724, 0.1308], ["La", 0.5322, 0.5537, 0.1863], ["Y", 0.3114, 0.7893, 0.6141], ["O", 0.7196, 0.4187, 0.5274], ["Y", 0.5755, 0.4208, 0.8957], ["O", 0.3663, 0.6409, 0.2732], ["O", 0.5597, 0.8824, 0.4718], ["O", 0.0184, 0.823, 0.8007], ["Y", 0.5463, 0.4876, 0.5553], ["O", 0.2215, 0.3176, 0.7406], ["O", 0.9307, 0.4347, 0.1822], ["La", 0.1426, 0.0564, 0.0781], ["O", 0.2971, 0.6983, 0.7831], ["O", 0.1566, 0.9271, 0.2269], ["O", 0.1125, 0.3259, 0.0069], ["Y", 0.4311, 0.0123, 0.4049], ["Y", 0.4251, 0.6575, 0.9122], ["O", 0.8242, 0.1743, 0.045], ["O", 0.3114, 0.9574, 0.6887], ["La", 0.2834, 0.2896, 0.9359], ["O", 0.1894, 0.4161, 0.2768], ["O", 0.5235, 0.8059, 0.7852], ["La", 0.7575, 0.8657, 0.4105], ["O", 0.5023, 0.1906, 0.3245], ["O", 0.7175, 0.5096, 0.1839], ["Y", 0.473, 0.73, 0.4014], ["O", 0.6022, 0.7269, 0.2631], ["O", 0.5161, 0.4631, 0.3681], ["O", 0.0931, 0.5581, 0.7465], ["La", 0.2962, 0.5014, 0.6975], ["O", 0.3311, 0.8426, 0.4254], ["O", 0.1502, 0.718, 0.562], ["O", 0.7596, 0.7926, 0.6218], ["O", 0.4523, 0.9557, 0.2226], ["La", 0.8216, 0.5228, 0.3616], ["O", 0.5109, 0.0802, 0.7865], ["La", 0.1964, 0.5967, 0.4057], ["O", 0.7166, 0.966, 0.2384], ["O", 0.4469, 0.7924, 0.0378], ["O", 0.1283, 0.6743, 0.2407], ["O", 0.8372, 0.5953, 0.7762], ["La", 0.4062, 0.9466, 0.8895], ["Y", 0.7717, 0.422, 0.7167], ["O", 0.0458, 0.1439, 0.2362], ["La", 0.6579, 0.2202, 0.4479], ["Y", 0.7584, 0.3348, 0.1293], ["O", 0.5789, 0.2926, 0.0502], ["La", 0.1187, 0.5116, 0.1126], ["O", 0.9336, 0.9514, 0.3492], ["La", 0.372, 0.1658, 0.6643], ["La", 0.9532, 0.2643, 0.9198], ["O", 0.7525, 0.0622, 0.5226], ["O", 0.2598, 0.6285, 0.016], ["La", 0.2941, 0.7936, 0.17], ["O", 0.5904, 0.5888, 0.9802], ["O", 0.6419, 0.2986, 0.77], ["O", 0.2694, 0.1079, 0.8617], ["O", 0.2253, 0.4333, 0.5159], ["O", 0.0213, 0.2105, 0.4963], ["O", 0.9057, 0.2914, 0.7233], ["Y", 0.4834, 0.1393, 0.1457], ["O", 0.0101, 0.0791, 0.8611], ["O", 0.0621, 0.9919, 0.6083], ["O", 0.5204, 0.1052, 0.5476], ["La", 0.0643, 0.3725, 0.6206], ["Y", 0.8648, 0.0728, 0.2103], ["La", 0.6665, 0.1464, 0.8971], ["O", 0.864, 0.7074, 0.3485], ["Y", 0.1442, 0.9809, 0.7784], ["O", 0.7863, 0.4029, 0.9398], ["O", 0.9871, 0.4932, 0.4718], ["Y", 0.1389, 0.7053, 0.8921]]}, "run_times": ["r²SCAN and HSE06 on the channel's crystal in our DFT code (8 atoms): 8 s on 16 vCPUs (Intel Xeon).", "melt, quench and vibrations of the glass with PET-MAD, 6 runs (95 atoms): 1,026 to 1,241 s each on 4 vCPUs (AMD EPYC, Intel Xeon).", "r²SCAN relaxation of the glass in our DFT code, 6 runs (95 atoms): 117 to 526 s each on 16 vCPUs (AMD EPYC).", "levels of the glass in our DFT code, once with HSE06 and twice with dielectric-dependent PBE0, 6 runs (95 atoms): 269 to 451 s each on 16 vCPUs (AMD EPYC).", "melt and quench of the insulator on the channel with PET-MAD, 10 runs (265 atoms): 1,168 to 1,535 s each on 16 vCPUs (AMD EPYC).", "r²SCAN relaxation of the stack in our DFT code, 10 runs (361 atoms): 256 to 738 s each on 16 vCPUs (AMD EPYC, Intel Xeon)."]}